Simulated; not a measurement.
{"formula": "Rb4Au2BiSb", "space_group": "Amm2", "property": "effective masses", "method": {"name": "r²SCAN+rVV10 without spin–orbit coupling or phonons, as the bare bands' conductivity masses, averaged over each edge's carriers at 300 K", "program": "The DFT code and BoltzTraP2 26.3.1", "known_error": "In our tests against HSE06 with spin–orbit coupling, r²SCAN's mean masses were 8% off for the electrons of 12 semiconductors and 13% off for the holes of nine, which were mostly too light."}, "notes": ["A carrier's mass is the harmonic mean over directions.", "The distance to the next band is the least at one k-point, among the states within 0.1 eV of the edge.", "Spin–orbit coupling on its heavy atoms can change the masses markedly.", "The remaining notes are on the crystal's structure and ground state.", "With spin–orbit coupling a gap in r²SCAN+rVV10 is usually too narrow, so it needn't be nearer the real one than the gap without."], "caution": "The crystal's structure or ground state is in some doubt; see the notes after the results.", "structure": {"cell": {"a": 6.856, "b": 10.987, "c": 7.934}, "sites": [["Rb", "4d", 0, 0.1659, 0], ["Rb", "4e", 0.5, 0.1692, 0.3545], ["Au", "4c", 0.2572, 0, 0.6833], ["Bi", "2a", 0, 0, 0.4189], ["Sb", "2b", 0.5, 0, 0.944]], "relaxed_in": "r²SCAN+rVV10", "starting_structure": "a calculated one from the Open Quantum Materials Database"}, "values": {"electron_mass_mₑ": 0.45, "electron_masses_by_direction_mₑ": {"along a": 0.29, "along b": 0.54, "along c": 0.73}, "electron_density_of_states_mass_mₑ": 0.48, "effective_density_of_conduction_states_at_300_K_per_cm3": 8.4e+18, "conduction_bottom_at": "Γ", "distance_to_the_next_conduction_band_eV": 0.12, "hole_mass_mₑ": 2.1, "hole_masses_by_direction_mₑ": {"along c": 1.4, "along b": 2.7, "along a": 2.8}, "hole_density_of_states_mass_mₑ": 3.0, "effective_density_of_valence_states_at_300_K_per_cm3": 1.3e+20, "valence_top_at": "Γ", "distance_to_the_next_valence_band_eV": 0.44}, "ground_state": {"method": "r²SCAN+rVV10", "program": "dft", "energy_above_hull_meV_per_atom": 0, "magnetic_order": "none"}, "notes_on_the_results": {"notes": ["The remaining notes are on the crystal's structure and ground state.", "Spin–orbit coupling narrows the gap in r²SCAN+rVV10 little, if at all. In our tests on such compounds of Pb, Bi or Po, that gap was typically 20 to 30% narrower than HSE06's, which may itself be too wide."]}, "run_times": {"this_property": ["r²SCAN+rVV10 single point with band energies (8 atoms, 36 k-points, bands at 39 k-points): 25 s on 4 vCPUs (Intel Xeon).", "r²SCAN+rVV10 single point with band energies, 5 runs (8 atoms, 36 k-points): from 8 s (bands at 229 k-points) to 41 s (bands at 320 k-points) on 16 vCPUs, summing to 2.0 min.", "BoltzTraP2, band interpolation and Boltzmann transport (8 atoms, 7 bands, 623 irreducible k-points): 21 s on 4 vCPUs (Intel Xeon).", "Together these used 36 vCPU-minutes."]}}